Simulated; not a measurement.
{"formula": "ScRh3", "space_group": "Pm-3m", "property": "thermal expansion", "method": {"name": "the quasi-harmonic approximation to first order (Grüneisen's relation), by finite displacements in r²SCAN", "program": "The DFT code for the forces and stresses, with our own scripts for the phonons and their sums", "known_error": "In our test of r²SCAN on 24 metals, mostly elements, the mean coefficient near 300 K was typically 10% from the measured one, and nine in ten were within 27%."}, "notes": ["The phonons are frozen waves at 2 special wavevectors, in supercells of up to 16 atoms, with the crystal pulled and pushed by up to 0.8%.", "The modes and the stiffness are kept as at 0 K, so above 300 K a real crystal's coefficient usually rises further than these do.", "The full quasi-harmonic approximation, which lets the crystal soften as it swells, is no surer than the first order. Here the full approximation takes each frequency as a straight line in the strain. In our test on seven cubic crystals, a fifth to a third of its rise over the first-order value came from that simplification.", "In our test, a finer set of wavevectors typically moved the Grüneisen parameter of a group of modes by under 0.1, but by up to 0.4, and its mean frequency by up to 6%.", "The listed modes are at the volume of 0 K, and their Grüneisen parameters are for pressure from all sides. A single mode's is less sure than a group's, above all at a low frequency.", "Left out are defects, melting and other changes of phase, and any anharmonicity beyond the modes' shift with strain.", "A mean coefficient is over the directions, and at one temperature unless a range is named. The bulk moduli are Reuss's bound. Those at 0 and 300 K are the static lattice's at those temperatures' volumes, so they have only the softening that comes from swelling. The modes are grouped by frequency, and their Grüneisen parameters are weighted by heat capacity. Those, the thermal pressures and any compliances are at the volume of 0 K with zero-point motion, and the mean coefficient is the thermal pressure over three times the modulus there.", "Wavevectors q are in the reciprocal axes of the conventional cell."], "values": {"mean_linear_expansion_at_300_K_1e-6_per_K": 9.8, "mean_linear_expansion_by_temperature_1e-6_per_K": {"100 K": 6.5, "200 K": 9.1, "300 K": 9.8, "400 K": 10.0, "500 K": 10.2, "700 K": 10.4, "1000 K": 10.6, "1300 K": 10.7}, "mean_linear_expansion_from_300_to_1000_K_1e-6_per_K": 10.3, "fully_quasi_harmonic_expansion_at_300_K_1e-6_per_K": 10.3, "electrons_part_of_expansion_1e-6_per_K": 0.1, "mean_gruneisen_parameter_at_300_K": 2.17, "mean_frequency_by_third_of_the_modes_cm-1": {"lowest": 111, "middle": 153, "highest": 225}, "gruneisen_parameter_by_third_of_the_modes": {"lowest": 2.1, "middle": 2.2, "highest": 2.3}, "part_of_mean_expansion_by_third_of_the_modes_1e-6_per_K": {"lowest": 3.1, "middle": 3.3, "highest": 3.2}, "thermal_pressure_at_300_K_MPa_per_K": 5.9, "zero_point_swelling_percent_of_volume": 0.36, "volume_at_300_K_Å3_per_atom": 14.93, "density_at_300_K_g_per_cm3": 9.83, "static_bulk_modulus_GPa": 204, "bulk_modulus_at_0_K_GPa": 201, "bulk_modulus_at_300_K_GPa": 196, "heat_capacity_at_constant_pressure_at_300_K_J_per_K_mol_atoms": 24.7, "specific_heat_at_300_K_J_per_g_K": 0.279, "electrons_part_of_heat_capacity_J_per_K_mol_atoms": 0.6, "calculated_wavevectors": [{"at": "q = (1/4, 1/4, 0)", "percent_of_zone": 50.0, "modes_as_cm-1_and_gruneisen_parameter": [[67, 1.4], [100, 1.9], [134, 2.2], [138, 2.6], [151, 2.4], [158, 1.7], [158, 2.8], [158, 2.1], [187, 2.64], [226, 2.14], [230, 2.14], [239, 2.26]]}, {"at": "q = (1/2, 1/4, 1/4)", "percent_of_zone": 50.0, "modes_as_cm-1_and_gruneisen_parameter": [[109, 2.2], [113, 2.8], [118, 1.6], [123, 2.1], [129, 2.5], [148, 1.4], [157, 2.1], [158, 2.5], [210, 2.67], [231, 2.06], [236, 2.33], [240, 2.25]]}]}, "measured": ["Measured: volume 14.93 Å³/atom (diffraction).", "Measured: volume 14.81 Å³/atom (diffraction)."], "structure": {"cell": {"a": 3.896}, "sites": [["Sc", "1a", 0, 0, 0], ["Rh", "3c", 0, 0.5, 0.5]], "relaxed_in": "r²SCAN", "starting_structure": "a measured one from the Crystallography Open Database"}, "ground_state": {"method": "r²SCAN", "program": "dft", "energy_above_hull_meV_per_atom": 0, "magnetic_order": "none"}, "notes_on_the_results": {"notes": ["The wavevectors were chosen by the learned potentials PET-OMAD and PET-MAD, which give 9.9 and 10.7 × 10⁻⁶/K for the mean coefficient at 300 K, on structures that the potentials relaxed and DFT didn't. In our tests such a set typically missed a denser one's mean coefficient by 1%, and one time in ten by 4%.", "No mode at these wavevectors has a negative Grüneisen parameter.", "In DFT the crystal has no imaginary mode at the wavevectors that were calculated for these numbers, near the volume that zero-point motion gives it. The electrons are smeared by 0.25 eV, which can hide an instability that comes from states near the Fermi level. The crystal is stable throughout the zone in the learned potentials PET-OMAD, PET-MAD and PET-OMat, on structures that the potentials relaxed and DFT didn't.", "A separate calculation of its harmonic spectrum, by frozen waves, found no imaginary mode at its own wavevectors."]}, "run_times": {"this_property": ["The learned potential PET-OMAD, relaxation, and quasi-harmonic phonons in supercells (4-atom unit cell): 41 s on 4 vCPUs (AMD EPYC).", "The learned potential PET-MAD, relaxation, and quasi-harmonic phonons in supercells (4-atom unit cell): 69 s on 4 vCPUs (AMD EPYC).", "The learned potential PET-OMat, relaxation, and quasi-harmonic phonons in supercells (4-atom unit cell): 42 s on 4 vCPUs (AMD EPYC).", "r²SCAN single point, 6 runs (4 atoms, 2,916 k-points): 7 to 8 s each on 4 vCPUs (AMD EPYC), summing to 44 s.", "r²SCAN single point, 10 runs (16 atoms, 120 k-points): 18 to 25 s each on 16 vCPUs (AMD EPYC), summing to 3.6 min.", "Together these used 71 vCPU-minutes."]}}